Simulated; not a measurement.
{"material": "amorphous SiO₂/largely crystalline HfO₂ with an oxide layer of 50% Mg and 50% Rb", "family": "dipole layers between amorphous silica and largely crystalline hafnia", "design": {"dopant": "Rb", "codopant": "Mg", "share": 50}, "added_cations_1e14_per_cm2": {"Mg": 3.63, "Rb": 3.63}, "method": "Learned potentials made this structure. NEP89 quenched the two films, and PET-MAD relaxed them, and then, with every mass set to 25 u, melted the middle of the stack at 5000 K, held it at 3200 K for 4.5 ps, cooled it to 1400 K in 9 ps and then to 100 K, and relaxed it. r²SCAN at 500 eV (PAW, Γ point, dipole correction) then relaxed it for up to 12 steps, towards 0.12 eV/Å. Atoms tagged 0 stayed where the potentials put them, and those tagged 2 moved as one body. The undoped stacks' and crystalline oxides' values were calculated beforehand in the DFT code, with the same PAW files. A threshold shift is the vacuum step of a blank, which is the same stack with a layer of HfO₂, less this stack's.", "check_against_measurements": "This method missed its check: for six elements, differences between mean shifts were 0.32 V off, where 0.25 was allowed and predicting no change gives 0.44. That supports a large change's direction, and not its size. The other quantities are unchecked. No measured shift was compared for Rb.", "limits": "There is no silicon channel, gate metal or fixed charge, and the layer was put at the interface by hand. The potentials have no explicit long-range electrostatics. PET-MAD's energies favour large dipoles more than r²SCAN's do, so it probably exaggerates differences between layers. The slab's free faces can set its gap. The melt's height is fixed by an assumed volume for each oxide, which the added thickness mostly repeats.", "note": "This is one small glass. Its step scatters from glass to glass by 0.6 to 1.2 V, depending on the layer, so only the mean of many is a prediction. A state's shares are as the DFT code divides it among the atoms, and another division would give other shares.", "zero_of_the_shifts": "The blank only adds HfO₂ to HfO₂, which should shift nothing, yet its vacuum step lies 0.26 ± 0.05 V from that of the stack with no layer, for an unknown cause. So the zero of these shifts is unsure by about that much, and those from the blank were mostly more negative than the measured ones.", "threshold_shift_of_all_cells_V": {"mean": -1.329, "standard_error": 0.092, "cells": 126, "mean_from_the_stack_with_no_layer": -1.071}, "r2SCAN": {"vacuum_step_hafnia_less_silica_eV": -0.896, "slab_gap_eV": 4.038, "highest_filled_state_shares": {"Si": 0.0, "O": 0.93, "Hf": 0.03, "Mg": 0.03, "Rb": 0.01}, "lowest_empty_state_shares": {"Si": 0.0, "O": 0.4, "Hf": 0.6, "Mg": 0.0, "Rb": 0.0}, "threshold_shift_V": -0.613, "largest_force_left_eV_per_angstrom": 0.11, "dopants": {"Mg": {"effective_coordination_number": 4.27, "oxygen_bond_angstrom": 2.007, "share_of_its_oxygens_on_Si": 0.57, "share_of_its_oxygens_on_Hf": 0.43}, "Rb": {"effective_coordination_number": 7.2, "oxygen_bond_angstrom": 3.067, "share_of_its_oxygens_on_Si": 0.67, "share_of_its_oxygens_on_Hf": 0.4}}, "Si_O_Si_bridges": 44, "oxygens_on_one_Si": 8, "O_O_bonds": 0}, "structure_from_the_learned_potentials": {"cell_angstrom": [10.5, 10.5, 29.0], "elements": "Si O O O O O O Si O Si O O Si O Si Si O O O O O O O Si O Si Si Si O Si O O Si O Si O O O Si Si O O O O O O Si Si O O O O O O Si Si O O O O O Si Si O O O O Si O Si O Si O Hf Hf O Hf Hf Hf O O Hf Hf O O Hf Hf O Hf O O O O O O O Hf O Hf Hf O O O Hf O O O O O O Hf O O Hf O O O Hf O O O Hf O O O Hf O Hf O O O O O O O Hf Hf O Hf Hf O O O O Mg Mg Rb Mg O Mg O O Rb O O Rb Rb O", "tags": "00010101010100010110011010101001110000010110100111100011001011001011111012222121222122121121212221111221221122111111122222211221112121211221211111111111111111", "positions_angstrom": [[4.192, 7.309, 6.364], [10.113, 2.678, 7.041], [5.676, 0.878, 5.242], [1.102, 4.073, 14.385], [7.445, 2.252, 6.748], [5.282, 9.79, 12.512], [2.158, 2.069, 6.519], [4.442, 8.666, 11.691], [2.629, 6.923, 6.137], [10.485, 2.958, 14.516], [1.363, 6.406, 8.465], [0.784, 7.819, 10.765], [7.486, 5.762, 8.699], [6.693, 7.176, 8.586], [5.198, 10.013, 6.062], [8.287, 0.365, 9.882], [8.448, 8.192, 6.498], [7.737, 5.318, 10.196], [8.6, 5.554, 12.517], [10.499, 6.681, 6.097], [5.989, 3.708, 5.375], [2.456, 5.84, 10.911], [2.911, 9.11, 11.625], [3.377, 1.341, 7.315], [0.723, 9.949, 12.512], [1.363, 6.176, 6.837], [0.202, 0.849, 11.893], [5.959, 2.256, 6.125], [4.482, 4.506, 12.187], [1.162, 3.162, 7.201], [6.44, 9.789, 7.083], [8.916, 3.216, 11.307], [1.117, 6.337, 10.1], [9.37, 0.324, 11.095], [8.837, 1.728, 7.345], [5.156, 6.067, 6.005], [8.263, 9.516, 8.901], [6.666, 4.734, 7.745], [5.213, 7.354, 9.203], [8.98, 4.767, 11.125], [4.788, 8.552, 5.458], [5.495, 2.019, 12.026], [4.845, 5.984, 9.975], [4.737, 2.256, 7.225], [6.868, 0.336, 10.646], [1.644, 3.34, 8.756], [6.424, 5.077, 6.151], [6.246, 0.589, 12.151], [7.398, 0.706, 13.239], [3.403, 2.825, 10.657], [8.908, 3.583, 14.267], [8.926, 6.031, 8.015], [8.643, 1.626, 8.953], [3.774, 10.405, 6.731], [4.114, 2.894, 12.121], [8.49, 5.241, 14.121], [4.245, 7.67, 7.962], [7.83, 5.786, 5.65], [5.167, 8.588, 10.237], [1.404, 4.589, 6.514], [1.422, 7.626, 13.405], [1.461, 8.518, 12.12], [8.938, 6.659, 6.505], [8.978, 0.225, 6.733], [10.348, 1.77, 13.238], [2.813, 1.052, 8.812], [10.366, 5.379, 10.497], [2.22, 2.205, 9.797], [1.14, 1.576, 10.822], [4.018, 5.813, 11.378], [4.466, 7.134, 12.268], [8.029, 9.513, 7.291], [5.421, 1.986, 18.546], [9.574, 1.524, 23.331], [4.326, 9.357, 22.23], [0.828, 7.918, 23.754], [6.075, 1.522, 23.331], [1.069, 2.918, 17.656], [9.574, 6.773, 23.33], [4.305, 4.595, 20.005], [2.576, 8.241, 21.937], [7.824, 9.36, 22.233], [2.576, 6.77, 23.327], [2.628, 2.468, 16.492], [0.822, 5.478, 23.696], [0.825, 4.107, 22.228], [9.575, 5.111, 19.589], [7.82, 5.48, 23.703], [2.474, 0.397, 19.562], [0.911, 9.588, 20.114], [7.826, 2.672, 23.757], [9.618, 9.16, 18.226], [6.076, 2.993, 21.942], [4.303, 9.946, 19.968], [7.826, 7.922, 23.757], [4.325, 7.919, 23.756], [7.824, 4.11, 22.231], [2.424, 4.58, 17.9], [7.654, 8.248, 18.318], [6.248, 0.517, 19.537], [7.798, 9.487, 20.141], [2.575, 2.99, 21.936], [4.323, 2.669, 23.755], [4.419, 8.485, 18.143], [7.82, 0.231, 23.706], [9.563, 0.271, 21.746], [2.587, 9.675, 17.897], [5.793, 7.415, 19.188], [0.828, 2.669, 23.755], [2.571, 0.266, 21.745], [2.393, 5.515, 19.624], [2.928, 7.323, 18.941], [4.779, 7.521, 16.501], [4.152, 3.305, 17.766], [9.966, 4.472, 17.72], [0.824, 7.308, 16.587], [9.684, 6.035, 14.8], [0.826, 9.357, 22.229], [9.574, 8.245, 21.942], [6.07, 0.27, 21.745], [0.822, 0.228, 23.698], [4.325, 4.108, 22.228], [2.572, 5.516, 21.744], [8.041, 1.356, 19.168], [3.39, 5.605, 14.944], [6.076, 6.77, 23.33], [6.069, 5.519, 21.744], [6.21, 5.491, 19.57], [8.096, 7.523, 16.633], [0.846, 4.152, 20.124], [4.326, 0.228, 23.701], [0.517, 6.624, 19.418], [6.076, 8.244, 21.942], [2.77, 2.228, 19.009], [9.563, 5.52, 21.744], [5.187, 5.654, 15.731], [9.536, 0.168, 19.603], [9.575, 2.995, 21.942], [2.575, 1.521, 23.328], [1.057, 8.207, 18.288], [4.325, 5.477, 23.7], [6.158, 9.717, 17.971], [7.771, 4.209, 20.115], [0.46, 1.312, 18.756], [3.038, 3.618, 14.856], [8.355, 2.302, 12.843], [3.118, 0.08, 14.935], [9.604, 6.277, 16.681], [4.839, 3.613, 15.873], [1.423, 6.214, 14.764], [8.152, 6.491, 19.171], [10.476, 2.215, 15.942], [8.182, 8.066, 11.526], [5.603, 4.992, 17.739], [6.988, 5.421, 14.685], [9.534, 9.327, 15.068], [7.624, 2.77, 16.829], [3.275, 2.398, 13.353]]}, "structure_after_r2SCAN": {"cell_angstrom": [10.5, 10.5, 29.0], "elements": "Si O O O O O O Si O Si O O Si O Si Si O O O O O O O Si O Si Si Si O Si O O Si O Si O O O Si Si O O O O O O Si Si O O O O O O Si Si O O O O O Si Si O O O O Si O Si O Si O Hf Hf O Hf Hf Hf O O Hf Hf O O Hf Hf O Hf O O O O O O O Hf O Hf Hf O O O Hf O O O O O O Hf O O Hf O O O Hf O O O Hf O O O Hf O Hf O O O O O O O Hf Hf O Hf Hf O O O O Mg Mg Rb Mg O Mg O O Rb O O Rb Rb O", "tags": "00010101010100010110011010101001110000010110100111100011001011001011111012222121222122121121212221111221221122111111122222211221112121211221211111111111111111", "positions_angstrom": [[4.192, 7.309, 6.364], [10.113, 2.678, 7.041], [5.676, 0.878, 5.242], [1.135, 4.038, 14.333], [7.445, 2.252, 6.748], [5.273, 9.805, 12.495], [2.158, 2.069, 6.519], [4.45, 8.671, 11.673], [2.629, 6.923, 6.137], [10.517, 2.926, 14.466], [1.363, 6.406, 8.465], [0.781, 7.811, 10.738], [7.486, 5.762, 8.699], [6.693, 7.176, 8.586], [5.198, 10.013, 6.062], [8.287, 0.362, 9.876], [8.448, 8.192, 6.498], [7.745, 5.303, 10.186], [8.636, 5.539, 12.468], [10.499, 6.681, 6.097], [5.989, 3.708, 5.375], [2.463, 5.842, 10.906], [2.918, 9.1, 11.572], [3.377, 1.341, 7.315], [0.736, 9.933, 12.464], [1.363, 6.176, 6.837], [0.214, 0.838, 11.864], [5.959, 2.256, 6.125], [4.489, 4.503, 12.171], [1.162, 3.162, 7.201], [6.44, 9.789, 7.083], [8.938, 3.193, 11.262], [1.124, 6.328, 10.094], [9.374, 0.316, 11.081], [8.837, 1.728, 7.345], [5.156, 6.067, 6.005], [8.263, 9.516, 8.901], [6.666, 4.734, 7.745], [5.213, 7.354, 9.203], [9.004, 4.745, 11.087], [4.788, 8.552, 5.458], [5.512, 2.032, 11.975], [4.846, 5.982, 9.966], [4.737, 2.256, 7.225], [6.871, 0.326, 10.637], [1.644, 3.34, 8.756], [6.424, 5.077, 6.151], [6.244, 0.597, 12.135], [7.39, 0.716, 13.228], [3.423, 2.843, 10.612], [8.953, 3.564, 14.213], [8.926, 6.031, 8.015], [8.643, 1.626, 8.953], [3.774, 10.405, 6.731], [4.126, 2.892, 12.077], [8.539, 5.212, 14.065], [4.245, 7.67, 7.962], [7.83, 5.786, 5.65], [5.18, 8.595, 10.225], [1.404, 4.589, 6.514], [1.456, 7.622, 13.365], [1.472, 8.51, 12.079], [8.938, 6.659, 6.505], [8.978, 0.225, 6.733], [10.368, 1.752, 13.196], [2.813, 1.052, 8.812], [10.387, 5.352, 10.459], [2.226, 2.208, 9.788], [1.146, 1.568, 10.794], [4.025, 5.816, 11.373], [4.486, 7.141, 12.252], [8.029, 9.513, 7.291], [5.471, 1.916, 18.417], [9.63, 1.481, 23.199], [4.382, 9.315, 22.098], [0.884, 7.876, 23.623], [6.131, 1.48, 23.2], [1.125, 2.876, 17.574], [9.63, 6.731, 23.198], [4.362, 4.54, 19.88], [2.632, 8.198, 21.806], [7.88, 9.318, 22.101], [2.632, 6.727, 23.195], [2.666, 2.409, 16.392], [0.878, 5.435, 23.565], [0.881, 4.064, 22.097], [9.627, 5.057, 19.47], [7.876, 5.437, 23.572], [2.532, 0.349, 19.441], [0.973, 9.532, 19.986], [7.882, 2.63, 23.625], [9.68, 9.112, 18.1], [6.132, 2.95, 21.81], [4.361, 9.885, 19.848], [7.883, 7.879, 23.626], [4.381, 7.876, 23.624], [7.88, 4.067, 22.1], [2.484, 4.53, 17.779], [7.708, 8.199, 18.192], [6.309, 0.459, 19.408], [7.858, 9.434, 20.008], [2.632, 2.948, 21.804], [4.379, 2.626, 23.624], [4.476, 8.429, 18.038], [7.876, 0.188, 23.574], [9.619, 0.228, 21.614], [2.65, 9.624, 17.778], [5.858, 7.362, 19.075], [0.884, 2.626, 23.623], [2.627, 0.223, 21.613], [2.451, 5.462, 19.502], [2.984, 7.262, 18.818], [4.835, 7.475, 16.399], [4.208, 3.245, 17.656], [10.021, 4.429, 17.604], [0.872, 7.277, 16.49], [9.739, 6.005, 14.725], [0.882, 9.314, 22.097], [9.63, 8.202, 21.81], [6.127, 0.227, 21.614], [0.878, 0.185, 23.567], [4.381, 4.065, 22.097], [2.628, 5.473, 21.612], [8.094, 1.292, 19.026], [3.422, 5.575, 14.837], [6.132, 6.728, 23.199], [6.125, 5.476, 21.612], [6.267, 5.445, 19.449], [8.142, 7.502, 16.496], [0.903, 4.092, 19.988], [4.382, 0.185, 23.569], [0.573, 6.564, 19.3], [6.132, 8.201, 21.81], [2.831, 2.18, 18.895], [9.619, 5.477, 21.613], [5.213, 5.605, 15.626], [9.593, 0.118, 19.475], [9.631, 2.952, 21.81], [2.632, 1.478, 23.197], [1.123, 8.16, 18.19], [4.381, 5.434, 23.568], [6.209, 9.664, 17.844], [7.824, 4.159, 19.986], [0.534, 1.251, 18.659], [3.067, 3.585, 14.784], [8.367, 2.293, 12.806], [3.183, 0.023, 14.878], [9.648, 6.244, 16.6], [4.876, 3.562, 15.753], [1.465, 6.186, 14.699], [8.211, 6.421, 19.002], [10.5, 2.162, 15.876], [8.17, 8.068, 11.573], [5.645, 4.944, 17.624], [7.027, 5.38, 14.598], [9.678, 9.31, 15.05], [7.648, 2.738, 16.704], [3.268, 2.361, 13.279]]}, "run_times": ["melt and quench of 2 cells with the learned potential PET-MAD, 64 runs (158 atoms): 4,064 to 5,571 s each on 4 vCPUs (AMD EPYC).", "r²SCAN relaxation, 126 runs (158 atoms): 115 to 1,168 s each on 16 vCPUs (AMD EPYC, Intel Xeon).", "HSE06 single point, 4 runs (158 atoms): 514 to 966 s each on 16 vCPUs (AMD EPYC, Intel Xeon)."]}